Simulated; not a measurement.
{"formula": "Ti5NbC5", "space_group": "C2/m", "property": "surface energy and work function", "of": {"face": "(0 0 1)", "termination": "half a plane of Ti, with TiC at 0.96 Å beneath it as cut"}, "method": {"name": "r²SCAN on a slab", "program": "dft", "known_error": "In our r²SCAN tests, work functions were 0.2 eV too low on average and up to 0.7 (37 faces of 16 crystals), and five elements' mean surface energies within 21% of measurement; compounds' are untested."}, "notes": ["The surface stress is rough: in our test on one face of a metal, it went from 0.8 to 1.9 N/m with the mesh and the thickness.", "The cut leaves half of one plane on each side, and a face that ends in a whole plane can have very different values.", "The cut breaks 42.5 Ti–Ti (2.98 to 3.20 Å), 18.9 Ti–C (2.11 to 2.17 Å) and 4.7 Ti–Nb (3.08 Å) bonds per nm², for the two new faces together.", "The slab is bare and stoichiometric. A learned potential (PET-OMat) chose its cut and starting positions, from which r²SCAN relaxed it. A reconstruction may have been missed, and no other thickness was tried."], "structure": {"cell": {"a": 9.738, "b": 4.353, "c": 6.166, "beta": 108.46}, "sites": [["Ti", "2a", 0, 0, 0], ["Ti", "4i", 0.3221, 0, 0.1695], ["Ti", "4i", 0.3288, 0, 0.6532], ["Nb", "2c", 0, 0, 0.5], ["C", "2d", 0, 0.5, 0.5], ["C", "4i", 0.1683, 0, 0.3298], ["C", "4i", 0.1684, 0, 0.8395]], "relaxed_in": "r²SCAN", "starting_structure": "a calculated one from the Alexandria database", "slab": {"atoms": 44, "thickness_A": 11.7, "surface_cell": {"a": 4.35, "b": 9.74, "gamma": 90.0}}}, "values": {"surface_energy_J_per_m2": 2.69, "work_function_eV": 3.11, "tensile_surface_stress_averaged_over_directions_N_per_m": 0.8, "outer_atoms_move_out_from_slab_middle_A": {"Ti": -0.2}}, "ground_state": {"method": "r²SCAN", "program": "dft", "energy_above_hull_meV_per_atom": 32, "magnetic_order": "none"}, "notes_on_the_results": {"notes": ["Another cut of this face gives 2.63 J/m², as the mean of its two sides."]}, "run_times": {"this_property": ["The learned potential PET-OMat, first guess at the structure, which DFT may not use (11 atoms): 12 s on 4 vCPUs (AMD EPYC).", "The learned potential PET-OMat, screening and relaxations of candidate slabs, 3 runs (at most 112 atoms): from 34 s (1 face) to 4.0 min (15 faces) on 16 vCPUs, summing to 5.5 min.", "r²SCAN relaxation in a fixed cell, 4 runs (cell with vacuum): from 35 s (22 atoms, 81 k-points, 6 steps) to 56 s (44 atoms, 36 k-points, 6 steps) on 16 vCPUs (AMD EPYC), summing to 3.0 min.", "r²SCAN single point, 5 runs: from 43 s (11 atoms, 2,028 k-points) to 2.9 min (55 atoms, 54 k-points, cell with vacuum) on 4 vCPUs, summing to 10 min.", "r²SCAN single point, 3 runs (cell with vacuum): from 33 s (22 atoms, 169 k-points) to 68 s (33 atoms, 104 k-points) on 16 vCPUs (AMD EPYC), summing to 2.3 min.", "Together these used 3.6 vCPU-hours.", "These runs were for 4 cuts of its faces together."]}}